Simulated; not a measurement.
{"formula": "SmRu2B2", "space_group": "Fddd", "property": "surface energy and work function", "of": {"face": "(0 0 1)", "termination": "Ru, with SmB2 at 1.11 Å beneath it as cut"}, "method": {"name": "r²SCAN on a slab", "program": "our DFT code", "known_error": "In our r²SCAN tests, work functions were 0.2 eV too low on average and up to 0.7 (37 faces of 16 crystals), and five elements' mean surface energies within 21% of measurement; compounds' are untested."}, "notes": ["The surface stress is rough: in our test on one face of a metal, it went from 0.8 to 1.9 N/m with the mesh and the thickness.", "The slab is bare and stoichiometric. A learned potential (PET-OMat) chose its cut and starting positions, from which r²SCAN relaxed it. A reconstruction may have been missed, and no other thickness was tried.", "The remaining notes are on the crystal's structure and ground state.", "Sm is calculated as trivalent, with its 4f electrons held in the core, so their moment and levels are left out. Its PAW file is pslibrary's, regenerated with an added f projector that was set by agreement with VASP."], "structure": {"origin_choice": 2, "cell": {"a": 6.549, "b": 9.025, "c": 9.856}, "sites": [["Sm", "8a", 0.125, 0.125, 0.125], ["Ru", "16g", 0.125, 0.125, 0.4876], ["B", "16f", 0.125, 0.4399, 0.125]], "relaxed_in": "r²SCAN", "starting_structure": "a calculated one from the Materials Project", "slab": {"atoms": 30, "thickness_A": 14.8, "surface_cell": {"a": 5.58, "b": 5.58, "gamma": 108.1}}}, "values": {"surface_energy_J_per_m2": 2.18, "work_function_eV": 3.5, "tensile_surface_stress_averaged_over_directions_N_per_m": 0.8, "outer_atoms_move_out_from_slab_middle_A": {"Ru": -0.22}}, "ground_state": {"method": "r²SCAN", "program": "our DFT code", "energy_above_hull_meV_per_atom": 0, "magnetic_order_without_4f_moments": "none"}, "notes_on_the_results": {"notes": ["The cut breaks 13.5 Ru–B (2.15 Å), 13.5 Ru–Ru (2.71 to 2.80 Å), 13.5 Sm–B (3.02 Å) and 6.8 Sm–Sm (3.72 Å) bonds per nm², for the two new faces together."]}, "run_times": {"this_property": ["The learned potential PET-OMat, first guess at the structure, which DFT may not use (10 atoms): 9 s on 4 vCPUs (AMD EPYC).", "The learned potential PET-OMat, screening and relaxations of candidate slabs, 3 runs (at most 112 atoms): from 57 s (1 face) to 4.0 min (12 faces) on 16 vCPUs (AMD EPYC), summing to 6.0 min.", "Our DFT code, r²SCAN relaxation in a fixed cell, 3 runs (30 atoms, 49 k-points, cell with vacuum): from 31 s (5 steps) to 46 s (6 steps) on 16 vCPUs (AMD EPYC), summing to 1.9 min.", "Our DFT code, r²SCAN single point, 6 runs: from 15 s (10 atoms, 1,400 k-points) to 53 s (30 atoms, 100 k-points, cell with vacuum) on 16 vCPUs (AMD EPYC), summing to 3.4 min.", "Together these used 3.0 vCPU-hours.", "These runs were for 3 cuts of its faces together."]}}